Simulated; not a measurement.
{"series": "Grain boundaries in Re (hcp): symmetric tilt about [1-100]", "what_changes": "the tilt angle, which is 0° on (0001)", "about": "These values are gathered from the members' own records, and the series may have further members that aren't given here. A pair of members is compared in the methods that have both. The methods disagree on it if two put it in opposite orders, each by more than any stated margin, and it's otherwise too close to tell if one is within that margin. Signs are counted likewise. A percentage is null where the mean size is within the margin. Agreement between methods doesn't show that they're right.", "quantities": [{"quantity": "the boundary's energy, in J/m²", "methods_and_checks": ["DFT at 0 K in the DFT code, on the lowest form that a search with potentials found, but for any that was set aside. r²SCAN relaxed it, and PBEsol and RPBE are single points, scaled to their own bulk volumes. The parted faces keep the boundary's repeat, with no larger reconstruction, and may keep part of the boundary. This sort missed its lab check, of clean boundaries in metals. The median of three of our higher-energy boundaries stood for a polycrystal. The energies were measured hot, and ours are at 0 K. Works of separation are unchecked."], "members": [{"member": "50°, (11-27)[1-100] symmetric tilt boundary", "note": "The grains are distorted even in their middles (an atom's neighbours lie up to 0.18 Å from their places), so the two boundaries interact. ", "r²SCAN": 1.636, "PBEsol": 1.821, "RPBE": 1.592}, {"member": "57°, (11-26)[1-100] symmetric tilt boundary", "r²SCAN": 1.586, "PBEsol": 1.718, "RPBE": 1.519}, {"member": "66°, (11-25)[1-100] symmetric tilt boundary", "r²SCAN": 1.835, "PBEsol": 2.043, "RPBE": 1.776}, {"member": "78°, (11-24)[1-100] symmetric tilt boundary", "r²SCAN": 1.603, "PBEsol": 1.82, "RPBE": 1.58}, {"member": "94°, (11-23)[1-100] symmetric tilt boundary", "r²SCAN": 1.494, "PBEsol": 1.603, "RPBE": 1.427}, {"member": "116°, (11-22)[1-100] symmetric tilt boundary", "r²SCAN": 0.581, "PBEsol": 0.634, "RPBE": 0.56}, {"member": "130°, (22-43)[1-100] symmetric tilt boundary", "note": "The grains are distorted even in their middles (an atom's neighbours lie up to 0.14 Å from their places), so the two boundaries interact. ", "r²SCAN": 1.579, "PBEsol": 1.736, "RPBE": 1.536}, {"member": "146°, (11-21)[1-100] symmetric tilt boundary", "r²SCAN": 0.17, "PBEsol": 0.254, "RPBE": 0.203}, {"member": "162°, (22-41)[1-100] symmetric tilt boundary", "note": "Few or none of the search's random starts led straight to this form, so a lower one may well exist. With all its atoms free, the cleaved cell's thin grains or its second boundary changed, and r²SCAN's work of separation was 4.32 J/m². So the half of it around that boundary was held, which can leave the work a few per cent high.", "r²SCAN": 1.656, "PBEsol": 1.773, "RPBE": 1.583}], "agreement": {"margin": 0.02, "all methods": {"on_each_member's_sign": {"agree": 9, "disagree": 0}, "on_each_pair's_order": {"agree": 31, "disagree": 1, "too_close_to_tell": 4}}, "PBEsol against r²SCAN": {"on_each_member's_sign": {"agree": 9, "disagree": 0}, "on_each_pair's_order": {"agree": 31, "disagree": 1, "too_close_to_tell": 4}, "mean_difference": 0.14, "mean_absolute_difference_as_percent_of_the_mean_size": 10.4, "mean_absolute_difference_in_changes_between_members_as_percent_of_their_mean_size": 12.0}, "RPBE against r²SCAN": {"on_each_member's_sign": {"agree": 9, "disagree": 0}, "on_each_pair's_order": {"agree": 31, "disagree": 0, "too_close_to_tell": 5}, "mean_difference": -0.0404, "mean_absolute_difference_as_percent_of_the_mean_size": 3.5, "mean_absolute_difference_in_changes_between_members_as_percent_of_their_mean_size": 6.5}}}, {"quantity": "the work of separation, in J/m²", "methods_and_checks": ["DFT at 0 K in the DFT code, on the lowest form that a search with potentials found, but for any that was set aside. r²SCAN relaxed it, and PBEsol and RPBE are single points, scaled to their own bulk volumes. The parted faces keep the boundary's repeat, with no larger reconstruction, and may keep part of the boundary. This sort missed its lab check, of clean boundaries in metals. The median of three of our higher-energy boundaries stood for a polycrystal. The energies were measured hot, and ours are at 0 K. Works of separation are unchecked."], "members": [{"member": "50°, (11-27)[1-100] symmetric tilt boundary", "note": "The grains are distorted even in their middles (an atom's neighbours lie up to 0.18 Å from their places), so the two boundaries interact. ", "r²SCAN": 5.43, "PBEsol": 5.73, "RPBE": 4.7}, {"member": "57°, (11-26)[1-100] symmetric tilt boundary", "r²SCAN": 5.56, "PBEsol": 5.92, "RPBE": 4.84}, {"member": "66°, (11-25)[1-100] symmetric tilt boundary", "r²SCAN": 5.38, "PBEsol": 5.67, "RPBE": 4.65}, {"member": "78°, (11-24)[1-100] symmetric tilt boundary", "r²SCAN": 5.62, "PBEsol": 5.91, "RPBE": 4.87}, {"member": "94°, (11-23)[1-100] symmetric tilt boundary", "r²SCAN": 5.97, "PBEsol": 6.3, "RPBE": 5.2}, {"member": "116°, (11-22)[1-100] symmetric tilt boundary", "r²SCAN": 6.84, "PBEsol": 7.23, "RPBE": 6.04}, {"member": "130°, (22-43)[1-100] symmetric tilt boundary", "note": "The grains are distorted even in their middles (an atom's neighbours lie up to 0.14 Å from their places), so the two boundaries interact. ", "r²SCAN": 5.9, "PBEsol": 6.21, "RPBE": 5.1}, {"member": "146°, (11-21)[1-100] symmetric tilt boundary", "r²SCAN": 7.07, "PBEsol": 7.44, "RPBE": 6.21}, {"member": "162°, (22-41)[1-100] symmetric tilt boundary", "note": "Few or none of the search's random starts led straight to this form, so a lower one may well exist. With all its atoms free, the cleaved cell's thin grains or its second boundary changed, and r²SCAN's work of separation was 4.32 J/m². So the half of it around that boundary was held, which can leave the work a few per cent high.", "r²SCAN": 5.35, "PBEsol": 5.72, "RPBE": 4.64}], "agreement": {"margin": 0.04, "all methods": {"on_each_member's_sign": {"agree": 9, "disagree": 0}, "on_each_pair's_order": {"agree": 33, "disagree": 0, "too_close_to_tell": 3}}, "PBEsol against r²SCAN": {"on_each_member's_sign": {"agree": 9, "disagree": 0}, "on_each_pair's_order": {"agree": 33, "disagree": 0, "too_close_to_tell": 3}, "mean_difference": 0.334, "mean_absolute_difference_as_percent_of_the_mean_size": 5.7, "mean_absolute_difference_in_changes_between_members_as_percent_of_their_mean_size": 6.5}, "RPBE against r²SCAN": {"on_each_member's_sign": {"agree": 9, "disagree": 0}, "on_each_pair's_order": {"agree": 34, "disagree": 0, "too_close_to_tell": 2}, "mean_difference": -0.763, "mean_absolute_difference_as_percent_of_the_mean_size": 12.9, "mean_absolute_difference_in_changes_between_members_as_percent_of_their_mean_size": 8.0}}}, {"quantity": "the excess volume, in Å³/Å²", "methods_and_checks": ["DFT at 0 K in the DFT code, on the lowest form that a search with potentials found, but for any that was set aside. r²SCAN relaxed it, and PBEsol and RPBE are single points, scaled to their own bulk volumes. The parted faces keep the boundary's repeat, with no larger reconstruction, and may keep part of the boundary. This sort missed its lab check, of clean boundaries in metals. The median of three of our higher-energy boundaries stood for a polycrystal. The energies were measured hot, and ours are at 0 K. Works of separation are unchecked."], "members": [{"member": "50°, (11-27)[1-100] symmetric tilt boundary", "note": "The grains are distorted even in their middles (an atom's neighbours lie up to 0.18 Å from their places), so the two boundaries interact. ", "r²SCAN": 0.22}, {"member": "57°, (11-26)[1-100] symmetric tilt boundary", "r²SCAN": 0.16}, {"member": "66°, (11-25)[1-100] symmetric tilt boundary", "r²SCAN": 0.22}, {"member": "78°, (11-24)[1-100] symmetric tilt boundary", "r²SCAN": 0.11}, {"member": "94°, (11-23)[1-100] symmetric tilt boundary", "r²SCAN": 0.23}, {"member": "116°, (11-22)[1-100] symmetric tilt boundary", "r²SCAN": 0.09}, {"member": "130°, (22-43)[1-100] symmetric tilt boundary", "note": "The grains are distorted even in their middles (an atom's neighbours lie up to 0.14 Å from their places), so the two boundaries interact. ", "r²SCAN": 0.16}, {"member": "146°, (11-21)[1-100] symmetric tilt boundary", "r²SCAN": 0.01}, {"member": "162°, (22-41)[1-100] symmetric tilt boundary", "note": "Few or none of the search's random starts led straight to this form, so a lower one may well exist. With all its atoms free, the cleaved cell's thin grains or its second boundary changed, and r²SCAN's work of separation was 4.32 J/m². So the half of it around that boundary was held, which can leave the work a few per cent high.", "r²SCAN": 0.21}]}]}